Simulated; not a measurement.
{"formula": "Sr5SeS4", "space_group": "C2/m", "property": "point defect", "of": {"defect": "F on Se's site"}, "method": {"name": "r²SCAN+rVV10 supercell at one k-point, searched from several starting structures in PBEsol, corrected for its size, and set against HSE06's band edges", "program": "VASP 6.6.1, with our DFT code for the band edges and the permittivity, and pydefect 0.10.1 for the correction"}, "notes": ["Charges from +1 to −1 were calculated, in a supercell of 50 atoms whose images lie 10.5 Å apart. There, at one mean-value k-point, away from Γ, VASP relaxed eleven defect structures with PBEsol, and then, with r²SCAN+rVV10, the best at each charge that the defect held. A relaxation stops, often at its first step in the second functional, once it is predicted to gain under 4 meV more in the first or 8 meV in the second, and that gain is counted. One that runs out of steps may have up to 50 meV left. The size correction (after Kumagai and Oba) uses a static permittivity of 10.3.", "The remaining notes are on the crystal's structure and ground state.", "The gap in r²SCAN+rVV10 is typically 20 to 30% too narrow, by our tests."], "caution": "Some of these results are doubtful; see the notes after them.", "structure": {"cell": {"a": 14.216, "b": 4.285, "c": 10.502, "beta": 119.5}, "sites": [["Sr", "2a", 0, 0, 0], ["Sr", "4i", 0.2019, 0, 0.8045], ["Sr", "4i", 0.3969, 0, 0.6034], ["Se", "2c", 0, 0, 0.5], ["S", "4i", 0.2007, 0, 0.2981], ["S", "4i", 0.4008, 0, 0.0996]], "relaxed_in": "r²SCAN+rVV10", "starting_structure": "a calculated one from the Alexandria database"}, "values": {"host_band_gap_eV": 3.29, "stable_charges": [1, 0], "further_charges_may_be_stable": true, "transition_levels": [{"charges": "+1/0", "above_valence_band_eV": 3.24, "below_conduction_band_eV": 0.05, "kind": "shallow donor"}], "formation_energy_with_fermi_level_at_valence_band_top_eV": {"+1": -1.98, "0": 1.25}, "formation_energy_with_fermi_level_in_mid_gap_eV": -0.34, "growth_for_these_energies": {"favours_the_defect": "most", "chemical_potentials_from_elements_at_0_K_eV": {"F": -6.42, "Se": -4.78}, "in_equilibrium_with": ["elemental Sr", "solid SrSe from the Materials Project", "solid SrF₂ from the Materials Project"]}}, "ground_state": {"method": "r²SCAN+rVV10", "program": "our DFT code", "energy_above_hull_meV_per_atom": 5, "magnetic_order": "none"}, "notes_on_the_results": {"notes": ["Aligned by the mean electrostatic potential, HSE06's valence-band top lies 0.37 eV below r²SCAN+rVV10's, and its conduction-band bottom 0.21 eV above r²SCAN+rVV10's, whose gap is 2.71 eV with the supercell's settings. Unless it is said below, a deep level stays put while those edges move, so its depth changes by that edge's shift.", "The level (+1/0) is shallow: no deeper state of its electron was found by a search that began in PBEsol, and a hydrogen-like model with a calculated band mass of 0.41 free-electron masses binds it by roughly 0.052 eV.", "At a charge of +1, it has 3 Sr at 2.58 to 2.61 Å, where Se had 6 Sr at 3.08 Å (of which 3 Sr are now 3.60 to 3.70 Å away), and lies 0.7 Å off the site.", "These energies put the crystal 5 meV per atom above its competing phases of other formulas, which is within the functional's error, so it is taken as level with them, which narrows the chemical potentials' range or fixes them.", "At a charge of −1 the extra electrons spread widely from each of the search's usual starting structures that settled in PBEsol, whose conduction band lies too low. So four distorted starting structures were relaxed again at a k-point where that band lies 0.68 eV higher. None gave a settled structure with those electrons localised in the gap. A DX centre isn't ruled out.", "F₂ is taken as no richer than at 1000 K and 1 bar, and all else is at 0 K. With the Fermi level less than 1.98 eV above the valence-band top its energy is below zero, so it would form until it had pushed the Fermi level back.", "Only the nearest neighbours are listed, so longer bonds may be left out. HSE06 often makes so wide a gap too narrow, by a few tenths of an eV or, in the widest, by over 2 eV, so levels may lie further from one edge or both than is given, and one just inside the true gap may be missed. The edges' error also passes into the formation energies of charged states, and of those with a shallow or localised carrier."], "on_the_method": {"known_error": "Twenty donors' levels were 0.15 eV from measured ones on average, but the seven deeper than 0.1 eV were 0.4 off and the worst 1.4; formation energies were 0.5 eV off for Schottky and Frenkel pairs, nearly all in halides, and a like calculation of neutral oxygen vacancies was 0.8 eV off."}}, "run_times": {"this_property": ["Our DFT code, r²SCAN single point, 2 runs (10 atoms): 6 s (36 k-points) and 16 s (144 k-points) on 4 vCPUs (AMD EPYC).", "Our DFT code, r²SCAN single point with band energies (10 atoms, 36 k-points, bands at 86 k-points): 8 s on 16 vCPUs (AMD EPYC).", "Our DFT code, r²SCAN single point with band energies (10 atoms, 36 k-points, bands at 33 k-points): 13 s on 4 vCPUs (AMD EPYC).", "Our DFT code, HSE06 single point with band energies (10 atoms, 36 k-points, bands at 1 k-point): 43 s on 16 vCPUs (Intel Xeon).", "Our DFT code, r²SCAN single point with band energies (10 atoms, 81 k-points, bands at 4 k-points): 12 s on 4 vCPUs (Intel Xeon).", "Our DFT code, r²SCAN DFPT Γ-point phonons, permittivity and Born charges with their ground state (10 atoms, 36 k-points, further k-points of its own for the field's response): 22 s on 16 vCPUs (Intel Xeon).", "pydefect, finite-size charge corrections, 9 runs: 2 to 3 s each on 4 vCPUs (AMD EPYC), summing to 22 s.", "Its runs, timed or not, include those on the perfect crystal, and any on an element, but not those behind its hull of competing phases."]}}